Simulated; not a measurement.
{"formula": "VWAs4", "space_group": "Cm", "property": "magnetic moments under pressure", "method": {"name": "r²SCAN, from cells of slightly less and more volume with the shape and atoms relaxed, at 0 K", "program": "dft", "known_error": "In our tests of r²SCAN on three strongly magnetic metals, the net moment's fall with pressure was within 12% of the measured one in two of them, but three times too small in YFe₂, and in 29 crystals whose d ln m/d ln V was 1 or more, another meta-GGA found no magnetic order in half, and typically differed by a factor of two in the rest."}, "notes": ["The values leave out spin–orbit coupling.", "The remaining notes are on the crystal's structure and ground state.", "r²SCAN can give a metal moments that are too large, or that the real one lacks, and can choose the wrong order."], "structure": {"cell": {"a": 9.1, "b": 3.322, "c": 7.589, "beta": 119.79}, "sites": [["V", "2a", 0, 0, 0], ["W", "2a", 0.3124, 0, 0.3978], ["As", "2a", 0.0139, 0, 0.6723], ["As", "2a", 0.3042, 0, 0.7362], ["As", "2a", 0.5589, 0, 0.3007], ["As", "2a", 0.7516, 0, 0.0934]], "relaxed_in": "r²SCAN", "starting_structure": "a calculated one from the Open Quantum Materials Database"}, "values": {"log_moment_slope_with_log_volume": 3.23, "hydrostatic_bulk_modulus_GPa": 138}, "ground_state": {"method": "r²SCAN", "program": "dft", "energy_above_hull_meV_per_atom": 0, "magnetic_order": "ferromagnetic"}, "notes_on_the_results": {"notes": ["With 2% less and more volume (steps of 0.02 in ln V), and the shape and atoms relaxed, in the same magnetic order, the pressure changes by +2.90 and −2.63 GPa, which is a bulk modulus of 138 GPa. Each 1% of volume changes a by 0.30%, b by 0.38% and c by 0.33%, and the angles too.", "The integral of the spin density's size, which is 0.19 μB per atom, changes by −6.18% when squeezed and by +6.75% when stretched, so d ln m/d ln V is 3.23. The net moment changes by −0.027 and +0.029 μB per formula unit."]}, "run_times": {"this_property": ["r²SCAN relaxation in a fixed cell, 7 runs (6 atoms, 960 k-points, spin-polarised): from 51 s (3 steps) to 93 s (5 steps) on 16 vCPUs, summing to 8.1 min."]}}